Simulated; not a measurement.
{"formula": "Ca3In2Ge4", "space_group": "C2/m", "property": "relaxed structure and formation energy", "method": {"name": "r²SCAN", "program": "dft", "known_error": "On alloys and other crystals with few anions or none in our tests, it missed measured formation enthalpies by 0.05 eV per atom and volumes by 1.5% on average. Its competing phases and elements may have used any of our builds. Put on one zero, their energies agreed within 0.13 meV per atom in nine of ten, but about one magnetic run in fifty ended in another state."}, "notes": ["The hull is built from a list of measured and predicted phases of these elements, in the same method. Most of those were relaxed by a learned potential and then loosely by DFT, which in a few left the potential's cell as it was.", "The states at the Fermi level are averaged over about 0.1 eV.", "A label such as Ca1 counts that element's sites, in the structure's order.", "The formation energy is relative to fcc Ca, tetragonal In and diamond Ge.", "Our list of phases has no other structure of this formula, so none was compared."], "structure": {"cell": {"a": 12.534, "b": 4.171, "c": 9.086, "beta": 112.75}, "sites": [["Ca", "2a", 0, 0, 0], ["Ca", "4i", 0.3926, 0, 0.3097], ["In", "4i", 0.3009, 0, 0.6609], ["Ge", "4i", 0.0834, 0, 0.3896], ["Ge", "4i", 0.2959, 0, 0.9608]], "relaxed_in": "r²SCAN", "before_relaxation": {"source": "a guess, made by putting other elements into a known structure and scaling its cell", "space_group": "C2/m", "cell": {"a": 12.691, "b": 4.169, "c": 8.851, "beta": 110.43}, "sites": [["Ca", "2a", 0, 0, 0], ["Ca", "4i", 0.3947, 0, 0.3136], ["In", "4i", 0.2948, 0, 0.6489], ["Ge", "4i", 0.108, 0, 0.3916], ["Ge", "4i", 0.2881, 0, 0.944]]}}, "values": {"formation_energy_eV_per_atom": -0.499, "energy_above_hull_meV_per_atom": 72, "cohesive_energy_eV_per_atom": 3.45, "band_gap_eV": 0.0, "states_at_fermi_level_per_eV_per_atom": 0.12, "unenhanced_sommerfeld_coefficient_mJ_per_K2_per_mol_of_atoms": 0.27, "density_g_per_cm3": 4.85, "volume_Å3_per_atom": 24.34, "magnetic_order": "none", "dimensions_of_bonding": 3, "is_polar": false, "nearest_neighbours_Å": {"Ge–Ge": 2.61, "In–Ge": 2.68, "Ca–Ge": 2.92}, "neighbours": {"Ca1": "6 Ge (4 at 3.21 and 2 at 3.28 Å) and 4 In at 3.76 Å [2 more Ge at 3.86 Å]", "Ca2": "7 Ge at 2.92 to 3.39 Å, 2 In at 3.29 Å and 1 Ca at 3.47 Å", "In": "4 Ge (2 at 2.68, 1 at 2.75 and 1 at 2.88 Å), 6 Ca (2 at 3.29 and 4 at 3.75 to 3.79 Å) and 2 In at 3.41 Å", "Ge1": "3 In (2 at 2.68 and 1 at 2.88 Å) and 5 Ca (2 at 3.04, 1 at 3.28 and 2 at 3.36 Å)", "Ge2": "2 Ge at 2.61 Å, 1 In at 2.75 Å and 5 Ca (1 at 2.92, 2 at 3.21 and 2 at 3.39 Å) [1 more Ca at 3.86 Å]"}, "lowest_mixture_of_other_formulas": [{"formula": "CaGe2", "space_group": "R-3m", "share_of_atoms": 0.667, "formation_energy_eV_per_atom": -0.56, "structure_is_from": "the Materials Project"}, {"formula": "CaIn2", "space_group": "P6_3/mmc", "share_of_atoms": 0.333, "formation_energy_eV_per_atom": -0.594, "structure_is_from": "the Materials Project"}], "energy_above_that_mixture_meV_per_atom": 72}, "notes_on_the_results": {"notes": ["DFT reaches this structure both by itself and after a learned potential has taken the relaxation's first steps. No distortion of lower symmetry was looked for, except any that an order of spins or orbitals brings, so the crystal may be unstable against one.", "No moments survive from a start with parallel spins.", "It has no gap, as the valence and conduction bands overlap, by at least 0.22 eV."]}, "run_times": {"relaxation_and_ground_state": ["The learned potential PET-MAD, first guess at the structure, which DFT may not use (9 atoms): 14 s on 4 vCPUs (Intel Xeon).", "r²SCAN single point, 4 runs (9 atoms): from 11 s (144 k-points, light settings) to 20 s (144 k-points, spin-polarised, light settings) on 4 vCPUs (AMD EPYC), summing to 60 s.", "r²SCAN single point (9 atoms, 432 k-points): 11 s on 16 vCPUs (AMD EPYC).", "r²SCAN relaxation, 2 runs (9 atoms): 8 s (81 k-points, 5 steps) and 11 s (189 k-points, 7 steps) on 16 vCPUs (AMD EPYC).", "r²SCAN relaxation (9 atoms, 60 k-points, 6 steps): 18 s on 4 vCPUs (AMD EPYC).", "r²SCAN single point with band energies, 3 runs (9 atoms, 240 k-points): from 7 s (bands at 68 k-points) to 18 s (bands at 282 k-points) on 16 vCPUs (AMD EPYC), summing to 35 s.", "Together these used 23 vCPU-minutes."]}}